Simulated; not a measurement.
{"material": "amorphous SiO₂/largely crystalline HfO₂ with an oxide layer of 75% Dy and 25% Ca", "family": "dipole layers between amorphous silica and largely crystalline hafnia", "design": {"dopant": "Ca", "codopant": "Dy", "share": 75}, "added_cations_1e14_per_cm2": {"Ca": 1.81, "Dy": 5.44}, "method": "Learned potentials made this structure. NEP89 quenched the two films, and PET-MAD relaxed them, and then, with every mass set to 25 u, melted the middle of the stack at 5000 K, held it at 3200 K for 4.5 ps, cooled it to 1400 K in 9 ps and then to 100 K, and relaxed it. r²SCAN in our DFT code at 500 eV (PAW, Γ point, dipole correction) then relaxed it for up to 12 steps, towards 0.12 eV/Å. Atoms tagged 0 stayed where the potentials put them, and those tagged 2 moved as one body. The undoped stacks' and crystalline oxides' values were calculated beforehand in our DFT code, with the same PAW files. A threshold shift is the vacuum step of a blank, which is the same stack with a layer of HfO₂, less this stack's. The learned potential is poor for open 4f shells, so it melted Y in place of Dy, and only the DFT relaxation tells the two apart. There Dy is trivalent, with its 4f electrons held in the core, so their levels are left out of the gap.", "check_against_measurements": "This method missed its check: for six elements, differences between mean shifts were 0.32 V off, where 0.25 was allowed and predicting no change gives 0.44. That supports a large change's direction, and not its size. The other quantities are unchecked. No measured shift was compared for Ca. Measured with Dy alone, in other stacks: about −0.25 V from a 1 nm cap, of which an unknown share reached the interface (Van Elshocht et al., Journal of Vacuum Science and Technology B 27, 209, 2009).", "limits": "There is no silicon channel, gate metal or fixed charge, and the layer was put at the interface by hand. The potentials have no explicit long-range electrostatics. PET-MAD's energies favour large dipoles more than r²SCAN's do, so it probably exaggerates differences between layers. The slab's free faces can set its gap. The melt's height is fixed by an assumed volume for each oxide, which the added thickness mostly repeats.", "note": "This is one small glass. Its step scatters from glass to glass by 0.6 to 1.2 V, depending on the layer, so only the mean of many is a prediction. A state's shares are as our DFT code divides it among the atoms, and another division would give other shares.", "caution": "Some of these results are doubtful; see the notes after them.", "zero_of_the_shifts": "The blank only adds HfO₂ to HfO₂, which should shift nothing, yet its vacuum step lies 0.26 ± 0.05 V from that of the stack with no layer, for an unknown cause. So the zero of these shifts is unsure by about that much, and those from the blank were mostly more negative than the measured ones.", "threshold_shift_of_all_cells_V": {"mean": -0.595, "standard_error": 0.078, "cells": 128, "mean_from_the_stack_with_no_layer": -0.33}, "r2SCAN": {"vacuum_step_hafnia_less_silica_eV": -0.826, "slab_gap_eV": 4.198, "highest_filled_state_shares": {"O": 0.95, "Si": 0.0, "Hf": 0.05, "Ca": 0.0, "Dy": 0.0}, "lowest_empty_state_shares": {"O": 0.58, "Si": 0.04, "Hf": 0.21, "Ca": 0.01, "Dy": 0.16}, "threshold_shift_V": -0.851, "largest_force_left_eV_per_angstrom": 0.656, "dopants": {"Ca": {"effective_coordination_number": 6.08, "oxygen_bond_angstrom": 2.363, "share_of_its_oxygens_on_Si": 0.54, "share_of_its_oxygens_on_Hf": 0.54}, "Dy": {"effective_coordination_number": 5.19, "oxygen_bond_angstrom": 2.246, "share_of_its_oxygens_on_Si": 0.64, "share_of_its_oxygens_on_Hf": 0.43}}, "Si_O_Si_bridges": 39, "oxygens_on_one_Si": 18, "O_O_bonds": 0}, "structure_from_the_learned_potentials": {"cell_angstrom": [10.5, 10.5, 29.0], "elements": "O O O O Si O O Si Si Si O O Si O O O O Si Si O O O O O Si Si O Si O O O O O Si Si Si O Si Si Si Si O O O O O O Si O O O O O O O O O O Si Si Si O O Si O O Si O O O Si O O O Hf O O Hf O O O Hf O O Hf O Hf Hf O O O O Hf Hf Hf O O O Hf Hf O O O O O O O Hf Hf Hf Hf O O Hf Hf O O O O Hf O O Hf Hf O Hf O Hf O O O Hf O O O O O O Hf O O O O O O O Ca O O Dy O Dy O O Dy O O Dy Dy O O Ca Dy", "tags": "0100101111100111011011101001101010000000011100100110101000010000011011102121121212222122211211122112222222111111122211111211211212121212222212111111111111111111111", "positions_angstrom": [[6.782, 2.084, 7.427], [9.268, 8.775, 10.494], [2.41, 1.189, 8.224], [6.141, 0.869, 5.187], [2.458, 9.553, 14.95], [6.708, 7.78, 6.456], [5.61, 6.436, 12.37], [8.09, 3.99, 11.598], [10.315, 4.908, 9.696], [4.165, 4.586, 15.96], [0.654, 3.48, 13.534], [4.824, 8.987, 5.308], [7.979, 6.825, 6.874], [4.456, 1.135, 13.087], [4.862, 5.991, 9.868], [1.207, 4.334, 10.334], [10.348, 5.186, 8.109], [2.507, 0.462, 9.721], [8.74, 7.428, 9.807], [9.706, 1.882, 7.83], [1.824, 1.79, 10.587], [10.491, 10.28, 12.492], [9.897, 6.358, 10.275], [5.014, 4.557, 7.624], [3.924, 10.222, 12.461], [10.426, 5.354, 6.494], [1.465, 5.712, 6.042], [2.156, 4.083, 13.58], [2.02, 9.457, 9.33], [2.702, 5.34, 8.319], [9.241, 3.889, 10.397], [10.083, 3.88, 5.937], [8.074, 2.481, 12.179], [9.359, 0.531, 8.664], [7.016, 2.098, 5.814], [4.957, 0.007, 5.915], [5.346, 5.989, 5.366], [6.513, 0.741, 8.284], [1.21, 9.049, 7.947], [5.143, 7.518, 5.975], [9.977, 2.309, 6.283], [7.308, 6.992, 10.499], [9.396, 7.788, 12.92], [1.944, 5.699, 13.577], [9.336, 6.486, 5.998], [7.905, 10.429, 8.303], [3.592, 0.048, 10.876], [2.366, 6.455, 7.192], [0.948, 1.643, 5.948], [5.191, 9.214, 12.592], [6.145, 1.03, 9.829], [7.331, 5.355, 7.063], [2.65, 9.591, 13.286], [8.602, 1.874, 5.474], [3.737, 3.56, 9.78], [1.222, 7.476, 7.738], [6.362, 3.542, 5.414], [3.753, 7.246, 6.838], [2.174, 0.802, 6.628], [6.098, 5.96, 10.931], [5.979, 4.816, 6.344], [10.334, 9.829, 8.223], [5.356, 10.391, 7.513], [4.13, 4.898, 8.94], [1.809, 9.721, 6.6], [3.74, 6.122, 15.79], [2.438, 3.335, 10.698], [3.577, 0.885, 5.808], [9.506, 0.967, 10.182], [2.921, 3.601, 12.216], [9.391, 9.21, 12.079], [8.545, 7.534, 8.193], [7.636, 5.62, 21.986], [0.437, 2.034, 18.112], [2.384, 6.739, 22.283], [2.367, 7.294, 19.978], [8.484, 5.034, 12.754], [9.386, 1.487, 22.284], [9.027, 8.816, 18.346], [7.634, 8.146, 21.794], [2.466, 1.879, 20.088], [4.134, 4.155, 23.383], [4.126, 2.898, 21.8], [5.884, 8.111, 23.746], [2.384, 1.49, 22.284], [9.452, 4.193, 19.822], [5.886, 6.737, 22.278], [4.133, 9.404, 23.381], [2.387, 5.305, 23.813], [7.62, 1.021, 17.906], [6.977, 6.891, 17.634], [0.631, 8.145, 21.797], [9.866, 8.353, 16.37], [4.134, 3.17, 19.439], [4.347, 8.21, 19.779], [5.887, 5.303, 23.806], [0.632, 2.896, 21.802], [5.841, 1.646, 20.129], [7.559, 7.659, 19.494], [5.885, 1.488, 22.283], [9.385, 2.86, 23.754], [2.382, 8.112, 23.752], [5.884, 0.052, 23.809], [2.385, 0.054, 23.81], [4.134, 0.373, 21.991], [7.634, 2.895, 21.799], [6.713, 1.204, 14.718], [7.416, 5.418, 16.372], [7.712, 3.273, 19.531], [9.654, 0.522, 18.475], [5.702, 0.403, 18.604], [5.867, 4.1, 19.594], [9.681, 10.478, 16.467], [0.634, 9.401, 23.381], [7.635, 9.4, 23.38], [9.385, 0.05, 23.811], [4.249, 7.208, 18.065], [3.923, 9.888, 18.873], [8.147, 8.798, 15.28], [7.66, 0.101, 15.982], [9.359, 7.006, 20.186], [7.635, 0.371, 21.992], [0.668, 3.181, 19.755], [5.215, 7.852, 16.454], [9.384, 8.109, 23.749], [0.463, 8.084, 19.586], [4.465, 1.819, 17.786], [7.636, 4.154, 23.379], [3.65, 4.188, 17.444], [9.384, 5.303, 23.808], [3.749, 8.603, 15.321], [0.635, 4.152, 23.386], [6.302, 9.212, 19.548], [5.884, 2.863, 23.751], [5.856, 6.842, 20.219], [0.635, 0.369, 21.991], [0.637, 5.618, 21.993], [2.383, 2.862, 23.756], [9.387, 6.737, 22.279], [4.126, 8.148, 21.797], [9.222, 1.618, 20.121], [4.134, 5.622, 21.992], [7.871, 4.049, 17.634], [5.915, 9.786, 16.716], [6.678, 4.434, 10.922], [5.705, 4.165, 15.712], [2.359, 0.729, 18.01], [0.654, 7.268, 17.732], [0.752, 9.962, 19.125], [7.076, 7.91, 13.312], [6.22, 6.861, 15.082], [4.654, 1.699, 15.238], [3.256, 3.672, 14.818], [7.895, 9.806, 12.434], [2.47, 6.001, 18.005], [9.198, 6.274, 15.651], [2.783, 0.476, 15.643], [10.261, 1.788, 11.915], [6.534, 0.911, 11.921], [2.25, 4.407, 19.504], [1.076, 8.775, 15.345], [3.788, 7.052, 13.571], [10.176, 5.873, 13.682]]}, "structure_after_r2SCAN": {"cell_angstrom": [10.5, 10.5, 29.0], "elements": "O O O O Si O O Si Si Si O O Si O O O O Si Si O O O O O Si Si O Si O O O O O Si Si Si O Si Si Si Si O O O O O O Si O O O O O O O O O O Si Si Si O O Si O O Si O O O Si O O O Hf O O Hf O O O Hf O O Hf O Hf Hf O O O O Hf Hf Hf O O O Hf Hf O O O O O O O Hf Hf Hf Hf O O Hf Hf O O O O Hf O O Hf Hf O Hf O Hf O O O Hf O O O O O O Hf O O O O O O O Ca O O Dy O Dy O O Dy O O Dy Dy O O Ca Dy", "tags": "0100101111100111011011101001101010000000011100100110101000010000011011102121121212222122211211122112222222111111122211111211211212121212222212111111111111111111111", "positions_angstrom": [[6.782, 2.084, 7.427], [9.2, 8.827, 10.518], [2.41, 1.189, 8.224], [6.141, 0.869, 5.187], [2.18, 9.694, 14.724], [6.708, 7.78, 6.456], [5.487, 6.424, 12.291], [8.0, 4.079, 11.495], [10.284, 4.95, 9.684], [3.671, 4.825, 15.696], [0.335, 3.643, 13.375], [4.824, 8.987, 5.308], [7.979, 6.825, 6.874], [4.273, 1.126, 12.915], [4.833, 6.069, 9.779], [1.145, 4.285, 10.272], [10.348, 5.186, 8.109], [2.491, 0.449, 9.683], [8.708, 7.472, 9.816], [9.706, 1.882, 7.83], [1.797, 1.748, 10.545], [10.208, 10.467, 12.576], [9.89, 6.412, 10.288], [5.014, 4.557, 7.624], [3.778, 10.2, 12.333], [10.426, 5.354, 6.494], [1.465, 5.712, 6.042], [1.845, 4.201, 13.39], [1.998, 9.441, 9.328], [2.702, 5.34, 8.319], [9.155, 3.968, 10.318], [10.083, 3.88, 5.937], [8.044, 2.591, 12.102], [9.359, 0.531, 8.664], [7.016, 2.098, 5.814], [4.957, 0.007, 5.915], [5.346, 5.989, 5.366], [6.513, 0.741, 8.284], [1.21, 9.049, 7.947], [5.143, 7.518, 5.975], [9.977, 2.309, 6.283], [7.268, 7.041, 10.496], [9.134, 8.045, 13.003], [1.69, 5.795, 13.136], [9.336, 6.486, 5.998], [7.905, 10.429, 8.303], [3.645, 0.029, 10.734], [2.366, 6.455, 7.192], [0.948, 1.643, 5.948], [4.952, 9.123, 12.573], [6.109, 1.114, 9.786], [7.331, 5.355, 7.063], [2.412, 9.643, 13.05], [8.602, 1.874, 5.474], [3.726, 3.578, 9.805], [1.222, 7.476, 7.738], [6.362, 3.542, 5.414], [3.753, 7.246, 6.838], [2.174, 0.802, 6.628], [6.036, 5.999, 10.868], [5.979, 4.816, 6.344], [10.334, 9.829, 8.223], [5.356, 10.391, 7.513], [4.13, 4.898, 8.94], [1.809, 9.721, 6.6], [2.907, 6.198, 15.423], [2.379, 3.3, 10.642], [3.577, 0.885, 5.808], [9.497, 0.981, 10.17], [2.732, 3.519, 12.193], [9.156, 9.402, 12.063], [8.545, 7.534, 8.193], [7.208, 6.064, 21.533], [0.014, 2.446, 17.637], [1.956, 7.183, 21.83], [1.978, 7.764, 19.472], [8.3, 5.203, 12.602], [8.958, 1.932, 21.831], [8.676, 9.174, 17.953], [7.206, 8.59, 21.341], [2.026, 2.357, 19.642], [3.706, 4.6, 22.93], [3.698, 3.343, 21.347], [5.456, 8.556, 23.293], [1.956, 1.934, 21.831], [8.988, 4.576, 19.368], [5.458, 7.182, 21.825], [3.705, 9.849, 22.928], [1.959, 5.749, 23.36], [7.25, 1.405, 17.45], [6.668, 7.096, 17.306], [0.203, 8.59, 21.344], [9.426, 8.612, 16.0], [3.717, 3.644, 19.051], [3.901, 8.622, 19.287], [5.459, 5.748, 23.354], [0.204, 3.34, 21.349], [5.496, 2.053, 19.693], [7.176, 7.976, 19.06], [5.457, 1.932, 21.83], [8.957, 3.304, 23.302], [1.954, 8.556, 23.299], [5.456, 0.496, 23.356], [1.957, 0.498, 23.358], [3.706, 0.817, 21.538], [7.206, 3.34, 21.346], [6.484, 1.728, 14.233], [6.935, 5.65, 15.984], [7.282, 3.613, 19.108], [9.282, 0.931, 18.006], [5.263, 0.88, 18.148], [5.481, 4.518, 19.236], [9.27, 10.753, 15.971], [0.206, 9.845, 22.928], [7.207, 9.844, 22.927], [8.957, 0.495, 23.358], [3.929, 7.702, 17.532], [3.521, 10.42, 18.633], [7.311, 9.086, 15.269], [7.295, 0.589, 15.548], [8.971, 7.378, 19.756], [7.207, 0.815, 21.54], [0.248, 3.63, 19.296], [5.235, 8.52, 16.219], [8.956, 8.553, 23.296], [0.038, 8.496, 19.14], [4.026, 2.256, 17.369], [7.208, 4.598, 22.926], [3.404, 4.639, 17.279], [8.955, 5.747, 23.356], [3.507, 8.824, 15.177], [0.207, 4.597, 22.933], [5.89, 9.443, 18.483], [5.455, 3.308, 23.298], [5.429, 7.324, 19.8], [0.207, 0.814, 21.538], [0.208, 6.062, 21.54], [1.955, 3.307, 23.303], [8.958, 7.181, 21.826], [3.698, 8.592, 21.344], [8.798, 1.968, 19.663], [3.706, 6.066, 21.539], [7.422, 4.241, 17.167], [5.344, 10.622, 16.12], [6.579, 4.457, 10.797], [5.211, 4.497, 15.332], [1.957, 1.155, 17.591], [0.169, 7.594, 17.322], [0.365, 10.368, 18.66], [6.792, 8.017, 13.168], [5.649, 7.13, 14.878], [4.314, 1.929, 14.942], [2.795, 3.748, 14.712], [7.625, 9.949, 12.3], [2.107, 6.47, 17.499], [8.708, 6.606, 15.304], [2.414, 0.684, 15.307], [10.195, 1.927, 11.879], [6.378, 1.169, 11.895], [1.752, 4.91, 19.073], [0.763, 8.957, 15.092], [3.597, 7.174, 13.483], [9.973, 6.074, 13.502]]}, "notes_on_the_results": {"known_limit": "Where our DFT code holds a lanthanide's 4f shell in the core, it uses pslibrary's PAW files with an added f projector. That projector was set by agreement with VASP, so a repeat in VASP isn't wholly independent. "}, "run_times": ["melt and quench of 2 cells with the learned potential PET-MAD, 64 runs (163 atoms): 2,611 to 8,496 s each on 4 vCPUs (AMD EPYC, Intel Xeon).", "r²SCAN relaxation in our DFT code, 128 runs (163 atoms): 133 to 1,072 s each on 16 vCPUs (AMD EPYC, Intel Xeon).", "HSE06 single point in our DFT code, 4 runs (163 atoms): 507 to 1,267 s each on 16 vCPUs (AMD EPYC, Intel Xeon)."]}